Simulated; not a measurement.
{"formula": "K2H2Po", "space_group": "C2/c", "property": "refractive index and optical absorption", "method": {"name": "r²SCAN with spin–orbit coupling, by independent particles, with the shift that would give HSE06's gap without the coupling, and without excitons, local fields or phonons", "program": "dft", "known_error": "In our tests it missed 15 measured gaps of compounds of Tl, Pb or Bi by 0.4 eV on average, mostly too low, and eight refractive indices were 4% too high."}, "notes": ["Each transition is smeared by 0.1 eV, which limits how well an onset is placed.", "The remaining notes are on the crystal's structure and ground state.", "Nearly all the compounds of Po from which the hull is built are copies of like elements' compounds, so a missing competing phase is likelier than usual.", "Without spin–orbit coupling, the gap in r²SCAN+rVV10 of a compound of Pb, Bi or Po can be far wider than the real one, as it is in PbTe and Bi₂Te₃.", "With spin–orbit coupling a gap in r²SCAN+rVV10 is usually too narrow, so it needn't be nearer the real one than the gap without."], "structure": {"cell": {"a": 10.311, "b": 5.829, "c": 10.137, "beta": 110.58}, "sites": [["K", "8f", 0.1273, 0.2341, 0.1272], ["H", "8f", 0.223, 0.2942, 0.4822], ["Po", "4e", 0, 0.7302, 0.25]], "relaxed_in": "r²SCAN+rVV10", "starting_structure": "a guess, made by putting other elements into another crystal's structure, with its cell estimated from like compounds, by learned potentials and a fit to DFT's volumes"}, "values": {"refractive_index_at_long_wavelengths": 2.0, "electronic_permittivity": 4.0, "refractive_index_at_589_nm": 2.18, "refractive_index_at_589_nm_by_polarisation": {"at 31° from a": 2.13, "along b": 2.19, "at 52° from c": 2.2}, "birefringence_at_long_wavelengths": 0.048, "birefringence_at_589_nm": 0.074, "abbe_number": 6.6, "onset_of_direct_absorption_at_1_per_μm_eV": 3.11, "onset_above_band_gap_eV": 0.02, "onset_of_direct_absorption_at_10_per_μm_eV": 3.22, "direct_absorption_at_589_nm_per_μm": 0, "efficiency_of_an_ideal_solar_cell_0.5_μm_thick_by_direct_absorption_percent": 3.3}, "ground_state": {"method": "r²SCAN+rVV10", "program": "dft", "energy_above_hull_meV_per_atom": 0, "magnetic_order": "none"}, "notes_on_the_results": {"notes": ["Every transition is moved up by 0.27 eV, which without the coupling would make the least direct gap 3.67 eV, as in HSE06. The coupling narrows r²SCAN's least direct gap by 0.56 eV, to 2.84 eV, which the shift makes 3.11 eV. It narrows r²SCAN's band gap by 0.56 eV, and the same change turns the 3.64 eV in HSE06 into 3.09 eV.", "The polarisations' onsets lie close together: their spread, from where one reaches 1 per μm to where all do, is 0.02 eV.", "Up to 10 eV, the mean ε₂, smoothed by 0.1 eV, has peaks of 5.4 at 3.5 eV, 6.0 at 4.5 eV, 3.3 at 6.6 eV and 1.4 at 9.3 eV.", "Sunlight (AM1.5G) offers 1.4 mA/cm² above the band gap of 3.09 eV, of which a film 500 nm thick on a mirror, with no reflection at its front, absorbs 1.3. With only the radiative loss of a perfect absorber with that gap, a film's efficiency would be 3.3%.", "Without the coupling, by the same functional and shift, absorption would reach 1 per μm at 3.67 eV, which is 0.03 eV above its band gap of 3.64 eV; the index at 589 nm would be 2.10; the Abbe number would be 9.4; a film's efficiency would be 0.7%."]}, "run_times": {"this_property": ["r²SCAN single point, 2 runs (10 atoms): 10 s (32 k-points) and 19 s (160 k-points) on 4 vCPUs (Intel Xeon).", "r²SCAN single point with band energies (10 atoms, 32 k-points, bands at 78 k-points): 9 s on 16 vCPUs (Intel Xeon).", "r²SCAN single point with band energies, 2 runs (10 atoms, 32 k-points): 12 s (bands at 11 k-points) and 16 s (bands at 28 k-points) on 4 vCPUs (Intel Xeon).", "HSE06 single point with band energies (10 atoms, 24 k-points, bands at 5 k-points): 21 s on 16 vCPUs (Intel Xeon).", "r²SCAN+SOC single point with band energies (10 atoms, 32 k-points, with a search for the band edges over many further k-points): 3.8 min on 16 vCPUs (Intel Xeon).", "r²SCAN+SOC single point with independent-particle optics (10 atoms, 64 k-points, 1,728-point k-mesh for the optics, 102 empty bands): 22 min on 32 vCPUs (Intel Xeon).", "r²SCAN single point with independent-particle optics (10 atoms, 64 k-points, 1,728-point k-mesh for the optics, 51 empty bands): 84 s on 16 vCPUs (AMD EPYC).", "r²SCAN single point with independent-particle optics (10 atoms, 64 k-points, 51 empty bands, k·p interpolation between the k-points): 12 min on 4 vCPUs (Intel Xeon).", "Together these used 14 vCPU-hours."]}}